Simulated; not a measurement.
{"formula": "Mg14NiSn", "space_group": "P-6m2", "property": "relaxed structure and formation energy", "method": {"name": "r²SCAN", "program": "dft", "known_error": "On alloys and other crystals with few anions or none in our tests, it missed measured formation enthalpies by 0.05 eV per atom and volumes by 1.5% on average. Its competing phases and elements may have used any of our builds. Put on one zero, their energies agreed within 0.13 meV per atom in nine of ten, but about one magnetic run in fifty ended in another state."}, "notes": ["A learned potential took the relaxation's first steps, and DFT finished it. No distortion of lower symmetry was looked for, except any that an order of spins or orbitals brings, so the crystal may be unstable against one.", "The values with spin–orbit coupling rest on a further run, with no atom moved. All the others leave it out.", "The hull is built from a list of measured and predicted phases of these elements, in the same method. Most of those were relaxed by a learned potential and then loosely by DFT, which in a few left the potential's cell as it was.", "In our tests the cohesive energies of 22 transition metals missed by 0.4 eV per atom on average, and a compound carries its elements' errors in proportion.", "The states at the Fermi level are averaged over about 0.1 eV.", "A label such as Mg1 counts that element's sites, in the structure's order.", "The formation energy is relative to hcp Mg, ferromagnetic fcc Ni and grey Sn.", "The relaxed crystal is itself among the listed phases, one from the Materials Project.", "r²SCAN puts grey tin, the reference for Sn, about 0.1 eV per atom too far below white tin, the metal (against the real difference in Mehl et al., arXiv:2010.07168). So a metal's formation energy can be about 0.1 eV too high for each Sn atom, as our fit to measured intermetallics also finds, with a wide scatter. That changes its energy above the hull only where elemental Sn is a competing phase."], "values": {"formation_energy_eV_per_atom": 0.004, "energy_above_hull_meV_per_atom": 76, "cohesive_energy_eV_per_atom": 1.99, "band_gap_eV": 0.0, "states_at_fermi_level_per_eV_per_atom": 0.34, "unenhanced_sommerfeld_coefficient_mJ_per_K2_per_mol_of_atoms": 0.79, "density_g_per_cm3": 2.54, "volume_Å3_per_atom": 21.15, "magnetic_order": "none", "formation_energy_with_spin_orbit_eV_per_atom": 0.004, "band_gap_with_spin_orbit_eV": 0.0, "states_at_fermi_level_with_spin_orbit_per_eV_per_atom": 0.34, "dimensions_of_bonding": 3, "is_polar": false, "nearest_neighbours_Å": {"Mg–Ni": 2.94, "Mg–Mg": 2.99, "Mg–Sn": 3.12}, "neighbours": {"Mg1": "12 Mg (6 at 3.08 and 6 at 3.13 Å) [anticuboctahedron]", "Mg2": "10 Mg at 2.99 to 3.17 Å and 2 Ni at 3.12 Å [anticuboctahedron]", "Mg3": "10 Mg at 3.08 to 3.21 Å and 2 Sn at 3.12 Å [anticuboctahedron]", "Mg4": "1 Ni at 2.94 Å, 10 Mg at 2.99 to 3.21 Å and 1 Sn at 3.17 Å [anticuboctahedron]", "Ni": "12 Mg (6 at 2.94 and 6 at 3.12 Å) [anticuboctahedron]", "Sn": "12 Mg (6 at 3.12 and 6 at 3.17 Å) [anticuboctahedron]"}, "lowest_mixture_of_other_formulas": [{"formula": "Mg", "share_of_atoms": 0.625}, {"formula": "Mg2Ni", "space_group": "P6_222", "share_of_atoms": 0.188, "formation_energy_eV_per_atom": -0.123, "structure_is_from": "the Materials Project"}, {"formula": "Mg2Sn", "space_group": "Fm-3m", "share_of_atoms": 0.188, "formation_energy_eV_per_atom": -0.26, "structure_is_from": "the Materials Project"}], "energy_above_that_mixture_meV_per_atom": 76}, "structure": {"cell": {"a": 6.249, "c": 10.006}, "sites": [["Mg", "2g", 0, 0, 0.252], ["Mg", "3j", 0.836, 0.164, 0], ["Mg", "3k", 0.8322, 0.1678, 0.5], ["Mg", "6n", 0.4955, 0.5045, 0.2359], ["Ni", "1c", "1/3", "2/3", 0], ["Sn", "1d", "1/3", "2/3", 0.5]], "relaxed_in": "r²SCAN", "before_relaxation": {"source": "a calculated one from the Alexandria database", "space_group": "P-6m2", "cell": {"a": 6.289, "c": 10.04}, "sites": [["Mg", "2g", 0, 0, 0.2539], ["Mg", "3j", 0.8366, 0.1634, 0], ["Mg", "3k", 0.8321, 0.1679, 0.5], ["Mg", "6n", 0.4952, 0.5048, 0.2358], ["Ni", "1c", "1/3", "2/3", 0], ["Sn", "1d", "1/3", "2/3", 0.5]]}}, "notes_on_the_results": {"notes": ["Another structure of this formula, one from the Materials Project in space group Amm2, lies 7 meV per atom above the crystal.", "No lower state came from starting with parallel or opposed spins."]}, "run_times": {"relaxation_and_ground_state": ["The learned potential PET-OMat, first guess at the structure, which DFT may not use (16 atoms): 11 s on 4 vCPUs (AMD EPYC).", "r²SCAN single point, 4 runs (16 atoms): from 14 s (48 k-points, spin-polarised) to 42 s (144 k-points, spin-polarised, light settings) on 4 vCPUs, summing to 1.9 min.", "r²SCAN single point, 4 runs: from 19 s to 73 s (both of those: 32 atoms, 72 k-points, spin-polarised, light settings) on 16 vCPUs, summing to 2.5 min.", "r²SCAN relaxation, 2 runs (16 atoms): 24 s (144 k-points, 5 steps) and 41 s (847 k-points, 4 steps) on 16 vCPUs (Intel Xeon).", "r²SCAN single point with band energies (16 atoms, 196 k-points, bands at 88 k-points): 33 s on 16 vCPUs (Intel Xeon).", "r²SCAN single point with density of states (16 atoms, 75 k-points, 600-point k-mesh for the density of states): 8 s on 16 vCPUs (AMD EPYC).", "r²SCAN+SOC single point with density of states (16 atoms, 75 k-points, 600-point k-mesh for the density of states): 65 s on 16 vCPUs (Intel Xeon).", "Together these used 94 vCPU-minutes."]}}